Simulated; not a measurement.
{"formula": "La3CuSn2", "space_group": "Pnma", "property": "orbital make-up of the electronic states", "method": {"name": "r²SCAN, with Löwdin's projections of the states", "program": "our DFT code", "known_error": "In our tests on 61 crystals, our DFT code and VASP agreed within 0.05 eV on a centre and 1 point on a share nine times in ten, but another choice of orbitals often changes a share by 10 to 60% of itself, and typically moves a centre by 0.1 eV, or by 0.3 for an early metal's d and 0.7 for a metal's p."}, "notes": ["Our DFT code projects the states on free atoms' orbitals, made orthogonal by Löwdin's method, and our own script averages over energy, so counts and shares are approximate.", "A shell's centre is the mean energy of the middle 80% of its filled states, over all its element's atoms, and its marks are the means around their 10% and 90% points. Its count includes its share of the bonds, so a formally empty shell has one too.", "Energies are from the Fermi level, and states are counted down to −12 eV, or −17 for La 5d, Sn 5s and Sn 5p. A shell may have gaps between its marks, so its centre is a mean and needn't be a level. Weight in a distant band can pull a mark far out, and the centre too.", "Densities of states are of both spins, and are converged to about 5%, except beside narrow peaks and in dips. Those at the Fermi level are averaged over about 0.1 eV, so beside a steep edge they take in its tail.", "The rest of the states lies in shells that aren't named, such as most elements' outer s, or in no orbital, as between the atoms. Most metals' empty p shells aren't projected on, so their neighbours' counts and shares take in part of that weight.", "The d shell of La is wide enough to take in part of the neighbours' states, so its weight in the filled states and at the Fermi level can be too high.", "The f shell of La is empty in the free atom, so its count is mixed in from other states, and its weight in the filled states and at the Fermi level depends much on the projection.", "These states are calculated without spin–orbit coupling, which would split Sn 5p.", "The remaining notes are on the crystal's structure and ground state.", "r²SCAN can give a metal moments that are too large, or that the real one lacks, and can choose the wrong order."], "structure": {"cell": {"a": 12.741, "b": 4.586, "c": 12.481}, "sites": [["La", "4c", 0.0529, 0.25, 0.1254], ["La", "4c", 0.2137, 0.25, 0.8026], ["La", "4c", 0.3759, 0.25, 0.0619], ["Cu", "4c", 0.1288, 0.25, 0.3711], ["Sn", "4c", 0.3055, 0.25, 0.4977], ["Sn", "4c", 0.476, 0.25, 0.8181]], "relaxed_in": "r²SCAN", "starting_structure": "a calculated one from the Alexandria database"}, "values": {"filled_shells": {"La 5d": {"electrons_per_atom": 2.1, "centre_eV": -1.66, "lower_mark_eV": -5.4, "upper_mark_eV": -0.3}, "La 4f": {"electrons_per_atom": 0.1, "centre_eV": -1.29, "lower_mark_eV": -3.9, "upper_mark_eV": -0.3}, "Cu 3d": {"electrons_per_atom": 9.7, "centre_eV": -3.16, "lower_mark_eV": -3.4, "upper_mark_eV": -2.6}, "Sn 5s": {"electrons_per_atom": 1.4, "centre_eV": -7.23, "lower_mark_eV": -7.8, "upper_mark_eV": -5.3}, "Sn 5p": {"electrons_per_atom": 3.1, "centre_eV": -1.74, "lower_mark_eV": -3.5, "upper_mark_eV": -0.8}}, "states_at_the_fermi_level_per_eV_per_atom": 0.43, "mean_states_per_eV_per_atom_in_ranges_from_the_fermi_level": {"−1.5 to 0 eV": 0.84, "−0.3 to 0 eV": 0.44, "0 to 0.3 eV": 0.61, "0 to 1.5 eV": 0.89}, "shares_at_the_fermi_level_percent": {"La 5d": 73, "Sn 5p": 9, "La 4f": 6, "Cu 3d": 2, "the rest": 9}, "states_at_the_fermi_level_per_eV_per_atom_of_its_element": {"La 5d": 0.63, "La 4f": 0.051, "Cu 3d": 0.057, "Sn 5s": 0.006, "Sn 5p": 0.12}}, "ground_state": {"method": "r²SCAN", "program": "our DFT code", "energy_above_hull_meV_per_atom": 25, "magnetic_order": "ferromagnetic"}, "notes_on_the_results": {"notes": ["Within 1.5 eV of the Fermi level the density of states, per eV and atom and averaged over about 0.1 eV, is highest (1.63) at the upper end of that range. Within 1.5 eV of the Fermi level it is lowest (0.43) at −0.05 eV."]}, "run_times": {"this_property": ["Our DFT code, r²SCAN single point with density of states (24 atoms, 72 k-points, 504-point k-mesh for the density of states, spin-polarised): 13 min on 16 vCPUs (Intel Xeon)."]}}